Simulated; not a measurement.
{"formula": "FeGe", "space_group": "C2/m", "property": "lattice thermal conductivity", "of": {"temperature_K": 600}, "method": {"name": "the phonons' Boltzmann equation with three-phonon, four-phonon and isotope scattering but none by electrons or spins, and wave-like tunnelling between branches, on forces from r²SCAN", "program": "The DFT code, phono3py 4.13 and FourPhonon 1.3, with our own scripts for the force constants", "known_error": "In our test on six metals, against the lattice's part in published calculations that have the electrons' scattering, three came within 15% and three were about 2 to 4 times too high, and four carbides and nitrides that we checked for their high values were 4 to 9 times too high."}, "notes": ["The conductivity is a mean over directions, for the perfect lattice as it is at 0 K, whether or not that survives to this temperature.", "The force constants were fitted to the forces in 174 randomly displaced supercells, without the long-range forces of Born charges, which need a gap.", "The forces are those of the ferromagnetic state that was calculated, at 0 K. Heat that the spins carry is left out, and so is their scattering of phonons. That scattering would lower the lattice's part, above all where the spins are disordered.", "In r²SCAN the crystal has no gap, or one of under 0.1 eV. Heat that electrons carry, which is most of a good metal's, is left out, and so is their scattering of phonons. In our test, InAs, InSb and black phosphorus, whose calculated gaps are under 0.1 eV, came within 13% of their measured conductivities. Cu, TiC and θ-TaN came within 15% of the lattice's part in published calculations that have that scattering, but W was 4 times as high. Al was about 2 to 3.5 times as high as published even without it. TiN, HfN, TaC and NbC, which were checked for their high values, were 4 to 9 times as high as published lattice parts.", "The strongest bonds set the cubic forces' share, which says little of a loosely held atom.", "The carriers' medians are weighted by the heat that each mode carries, and that of the free path needn't be the product of the other two. These medians follow whichever modes still carry the heat, so more scattering can raise them.", "Branches are counted from the lowest at each wavevector.", "The phonons' mesh has 1,430 wavevectors, and a listed mode's share of the heat is that of all its equivalent wavevectors together. The modes nearest Γ also stand for the longer waves that the mesh misses, so their shares, and those of the lowest frequencies, depend on the mesh.", "Tunnelling between branches is in the conductivity, and is left out of the shares of the heat and of the medians.", "The grains' walls are taken to scatter every phonon. The values by axis within one grain have the bulk crystal's tunnelling.", "An element's sites are numbered in the order in which the structure lists them.", "The heat capacity and the diffusivity too are the vibrations' alone.", "The supercells' electrons are smeared by 0.2 eV, which weakens any anomaly that comes from the Fermi surface.", "Wavevectors q are in the reciprocal axes of the conventional cell.", "The remaining notes are on the crystal's structure and ground state.", "A real form can lie above another if it is made at high pressure or temperature. DFT can also misrank two forms, as r²SCAN puts rutile above anatase, and hcp Co above bcc.", "r²SCAN puts the magnetic metals Cr, Fe and Co too low in energy beside many of their compounds, so one that has been made can seem unstable, most of all where that element is among its competing phases.", "r²SCAN can give a metal moments that are too large, or that the real one lacks, and can choose the wrong order."], "caution": "The crystal's structure or ground state is in some doubt; see the notes after the results.", "structure": {"cell": {"a": 11.754, "b": 4.028, "c": 4.947, "beta": 104.42}, "sites": [["Fe", "2a", 0, 0, 0], ["Fe", "2c", 0, 0, 0.5], ["Fe", "4i", 0.2031, 0, 0.3712], ["Ge", "4i", 0.1898, 0, 0.8573], ["Ge", "4i", 0.4339, 0, 0.7076]], "relaxed_in": "r²SCAN", "starting_structure": "a calculated one from the Materials Project"}, "values": {"conductivity_W_per_m_K": 2.4, "conductivity_by_axis_W_per_m_K": {"a": 1.6, "b": 2.7, "c": 3.0}, "principal_conductivities_W_per_m_K": [1.5, 2.7, 3.0], "isotopically_pure_conductivity_W_per_m_K": 2.4, "conductivity_in_100_nm_grains_W_per_m_K": 2.1, "conductivity_by_axis_within_one_100_nm_grain_W_per_m_K": {"a": 1.3, "b": 2.4, "c": 2.6}, "frequency_below_which_heat_is_carried_in_100_nm_grains_cm-1": {"50%": 88, "90%": 215}, "percent_of_heat_by_the_lowest_three_branches_in_100_nm_grains": 52, "lattice_thermal_diffusivity_mm2_per_s": 0.84, "isochoric_heat_capacity_MJ_per_m3_K": 2.87, "heat_carriers": {"median_free_path_nm": 4.6, "median_speed_km_per_s": 2.4, "median_lifetime_ps": 2.1, "percent_of_heat_capacity_that_carries_half_the_heat": 2.3}, "frequency_below_which_heat_is_carried_cm-1": {"50%": 75, "90%": 208}, "percent_of_heat_by_frequency_cm-1": {"0 to 25": 10, "25 to 50": 24, "50 to 75": 16, "75 to 100": 12, "100 to 125": 8, "125 to 150": 7, "150 to 175": 6, "175 to 200": 5, "200 to 225": 6, "225 to 250": 4, "over 250": 3}, "percent_of_heat_by_branch": {"1": 17, "2": 23, "3": 19, "4": 4, "5": 4, "6": 3, "7 to 24": 30}, "modes_that_carry_the_most_heat": [{"branch": 3, "at": "q = (1/5, 0, 0)", "equivalent_wavevectors": 2, "frequency_cm-1": 29, "speed_km_per_s": 4.9, "lifetime_ps": 21, "percent_of_heat": 2.2}, {"branch": 3, "at": "q = (0, 0, 1/11)", "equivalent_wavevectors": 2, "frequency_cm-1": 36, "speed_km_per_s": 5.6, "lifetime_ps": 12, "percent_of_heat": 1.9}, {"branch": 3, "at": "q = (0, 1/13, 1/11)", "equivalent_wavevectors": 4, "frequency_cm-1": 46, "speed_km_per_s": 5.0, "lifetime_ps": 7.7, "percent_of_heat": 1.6}, {"branch": 3, "at": "q = (0, 1/13, 0)", "equivalent_wavevectors": 2, "frequency_cm-1": 33, "speed_km_per_s": 4.9, "lifetime_ps": 11, "percent_of_heat": 1.3}, {"branch": 3, "at": "q = (1/5, 0, −1/11)", "equivalent_wavevectors": 2, "frequency_cm-1": 39, "speed_km_per_s": 5.3, "lifetime_ps": 10, "percent_of_heat": 1.3}, {"branch": 2, "at": "q = (1/5, 0, −1/11)", "equivalent_wavevectors": 2, "frequency_cm-1": 23, "speed_km_per_s": 3.1, "lifetime_ps": 28, "percent_of_heat": 1.3}, {"branch": 3, "at": "q = (1/5, 1/13, −1/11)", "equivalent_wavevectors": 4, "frequency_cm-1": 47, "speed_km_per_s": 4.6, "lifetime_ps": 6.8, "percent_of_heat": 1.2}, {"branch": 2, "at": "q = (1/5, 0, 0)", "equivalent_wavevectors": 2, "frequency_cm-1": 17, "speed_km_per_s": 2.8, "lifetime_ps": 34, "percent_of_heat": 1.1}], "heat_capacity_weighted_anharmonic_linewidth_percent_of_frequency": 3.9, "cubic_forces_at_classical_thermal_displacements_percent_of_harmonic": 25, "four_phonon_percent_of_heat_carrying_phonons_scattering": 12, "tunnelling_percent_of_conductivity": 17}, "ground_state": {"method": "r²SCAN", "program": "dft", "energy_above_hull_meV_per_atom": 79, "magnetic_order": "ferromagnetic"}, "notes_on_the_results": {"notes": ["The direction of the lowest principal value lies 6° from the normal to b and c.", "The conductivity would be 13% higher without four-phonon scattering, and 1% lower in the relaxation-time approximation.", "Our own correction for the longest sound waves, which phono3py's mesh samples poorly, gives 8% of the conductivity.", "Tunnelling isn't calculated again for the mean values without four-phonon scattering, with one isotope of each element and in grains, but is held at 0.41 W/(m K).", "By the fitted force constants, the lowest optical mode at Γ is 75 cm⁻¹, moving the atoms mostly along b, with 82% of its kinetic energy on Ge (71% on Ge1 and 11% on Ge2) and 18% on Fe; and the lowest mode of the waves that double the cell, at the zone-boundary point q = (1, 0, 0), is 58 cm⁻¹, moving the atoms mostly along b, with 98% of its kinetic energy on Ge (98% on Ge1).", "A separate calculation of its harmonic spectrum, by frozen waves, found no imaginary mode at its own wavevectors.", "The remaining notes are on the crystal's structure and ground state.", "Another structure of this formula, one from the Materials Project in space group P6/mmm, lies 20 meV per atom below the crystal."]}, "run_times": {"this_property": ["Drawing of randomly displaced supercells: 2 s on 4 vCPUs (AMD EPYC).", "r²SCAN single point, 182 runs (spin-polarised): from 27 s (24 atoms, 48 k-points) to 3.4 min (24 atoms, 144 k-points) on 16 vCPUs, summing to 3.2 h.", "phono3py and FourPhonon, phonon Boltzmann transport with three-phonon scattering and randomly sampled four-phonon processes, after a fit of force constants to given forces (8 atoms, 1,430 three-phonon q-points): 6.0 min on 16 vCPUs (Intel Xeon).", "Together these used 53 vCPU-hours."]}}